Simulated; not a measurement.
{"formula": "LiCuMn2O6", "space_group": "Cm", "property": "relaxed structure and formation energy", "method": {"name": "r²SCAN+U (U = 3 eV on Cu and 1.7 eV on Mn)", "program": "dft", "known_error": "On oxides, oxysalts and halides of mono- and divalent Cu in our tests, each left out of the fit of its elements' energies, it missed measured formation enthalpies by 0.02 eV per atom on average. Its competing phases and elements may have used any of our builds. Put on one zero, their energies agreed within 0.13 meV per atom in nine of ten, but about one magnetic run in fifty ended in another state."}, "notes": ["A learned potential took the relaxation's first steps, and DFT finished it. No distortion of lower symmetry was looked for, except any that an order of spins or orbitals brings, so the crystal may be unstable against one.", "The hull is built from a list of measured and predicted phases of these elements, in the same method. Most of those were relaxed by a learned potential and then loosely by DFT, which in a few left the potential's cell as it was.", "The energies of the metals with a U, and of O₂, F₂ and Cl₂, each have a shift that is fitted to measured formation enthalpies.", "A label such as Mn1 counts that element's sites, in the structure's order.", "The formation energy is relative to bcc Li, Cu's fitted energy, Mn's fitted energy and O₂'s fitted energy.", "Our list of phases has no other structure of this formula, so none was compared.", "Its gap is called direct or indirect in the zone of the magnetic cell, which is twice as large as the crystal's primitive cell and folds its bands.", "In our tests on oxides, the gap in r²SCAN with a U missed measured ones by 0.5 eV on average, and was about as often too wide as too narrow.", "r²SCAN+U can choose the wrong magnetic order, or give one to a crystal that really has none."], "caution": "Some of these results are doubtful; see the notes after them.", "values": {"formation_energy_eV_per_atom": -1.56, "energy_above_hull_meV_per_atom": 108, "band_gap_eV": 0.99, "gap_is_direct": false, "least_direct_gap_eV": 1.01, "density_g_per_cm3": 3.81, "volume_Å3_per_atom": 12.05, "magnetic_order": "antiferromagnetic", "kind_of_order_is_decided_in_this_method": true, "net_moment_μB_per_formula_unit": 0.0, "dimensions_of_bonding": 3, "is_polar": true, "nearest_neighbours_Å": {"Cu–O": 1.84, "Mn–O": 1.84, "Li–O": 1.97}, "neighbours": {"Li": "5 O (1 at 1.97, 2 at 2.05 and 2 at 2.20 Å) [distorted LiO₅ square pyramid]", "Cu": "4 O at 1.84 Å [CuO₄ square, angles 82 to 98°]", "Mn1 and Mn2": "6 O at 1.84 to 1.96 Å [MnO₆ octahedron, angles 82 to 98°]", "O1": "3 Mn (1 at 1.89 and 2 at 1.92 Å)", "O2": "2 Mn at 1.84 Å and 1 Li at 1.97 Å", "O3": "2 Mn at 1.87 Å and 2 Li at 2.05 Å", "O4": "3 Mn (2 at 1.93 and 1 at 1.96 Å) and 2 Li at 2.20 Å", "O5 and O6": "2 Cu at 1.84 Å and 1 Mn at 1.88 to 1.92 Å"}, "shortest_distances_of_other_pairs_Å": {"Li–Mn": 2.68, "Li–Li": 2.78, "Cu–Cu": 2.78, "Mn–Mn": 2.78, "Cu–Mn": 3.08}, "lowest_mixture_of_other_formulas": [{"formula": "Li2CuMn3O8", "space_group": "P4_3", "share_of_atoms": 0.7, "formation_energy_eV_per_atom": -1.874, "structure_is_from": "the Materials Project"}, {"formula": "MnO2", "space_group": "P4_2/mnm", "share_of_atoms": 0.15, "formation_energy_eV_per_atom": -1.836, "structure_is_from": "the Materials Project"}, {"formula": "CuO", "space_group": "C2/c", "share_of_atoms": 0.1, "formation_energy_eV_per_atom": -0.813, "structure_is_from": "the Materials Project"}, {"formula": "O2", "share_of_atoms": 0.05}], "energy_above_that_mixture_meV_per_atom": 108}, "structure": {"cell": {"a": 15.979, "b": 2.779, "c": 5.671, "beta": 106.85}, "sites": [["Li", "2a", 0, 0, 0], ["Cu", "2a", 0.2949, 0, 0.4508], ["Mn", "2a", 0.6192, 0, 0.4118], ["Mn", "2a", 0.9746, 0, 0.5123], ["O", "2a", 0.0979, 0, 0.6204], ["O", "2a", 0.1228, 0, 0.2028], ["O", "2a", 0.4654, 0, 0.7237], ["O", "2a", 0.4909, 0, 0.2929], ["O", "2a", 0.7408, 0, 0.563], ["O", "2a", 0.8516, 0, 0.348]], "relaxed_in": "r²SCAN+U (U = 3 eV on Cu and 1.7 eV on Mn)", "before_relaxation": {"source": "a calculated one from the Alexandria database", "space_group": "Cm", "cell": {"a": 16.263, "b": 2.834, "c": 5.748, "beta": 107.43}, "sites": [["Li", "2a", 0, 0, 0], ["Cu", "2a", 0.2941, 0, 0.4522], ["Mn", "2a", 0.6184, 0, 0.4177], ["Mn", "2a", 0.9738, 0, 0.5127], ["O", "2a", 0.0983, 0, 0.6269], ["O", "2a", 0.1225, 0, 0.208], ["O", "2a", 0.4646, 0, 0.7246], ["O", "2a", 0.4897, 0, 0.2934], ["O", "2a", 0.7425, 0, 0.5671], ["O", "2a", 0.8488, 0, 0.3475]]}}, "notes_on_the_results": {"notes": ["Through its 5 O, Li shares edges with 2 Li and 4 Mn, and corners with 4 Mn. Through its 4 O, Cu shares edges with 2 Cu, and corners with 4 Mn. Through its 6 O, Mn1 shares edges with 2 Li and 4 Mn, and corners with 2 Cu. Through its 6 O, Mn2 shares edges with 2 Li and 4 Mn, and corners with 4 Li and 2 Cu.", "Occupations of the d shells' natural orbitals, out of 1 for each spin, with U = 3 eV on Cu and 1.7 eV on Mn: Cu, 0.99 × 3, 0.98, 0.63 in both spins; Mn1, majority 0.99, 0.98 × 2, 0.50, 0.46 and minority 0.35, 0.33, 0.14 × 2, 0.12; Mn2, majority 0.99 × 2, 0.98, 0.49, 0.48 and minority 0.34, 0.33, 0.14 × 2, 0.12.", "The electrons with a U may settle in several states, and this is the lowest that a search found in this cell."]}, "run_times": {"relaxation_and_ground_state": ["The learned potential PET-OMat, first guess at the structure, which DFT may not use (10 atoms): 14 s on 4 vCPUs (AMD EPYC).", "r²SCAN+U single point, 7 runs: from 18 s (10 atoms, 80 k-points, spin-polarised) to 28 s (10 atoms, 192 k-points, spin-polarised, light settings) on 4 vCPUs (Intel Xeon), summing to 2.7 min.", "r²SCAN+U single point, 13 runs (spin-polarised): from 11 s (20 atoms, 96 k-points, light settings) to 39 s (20 atoms, 192 k-points) on 16 vCPUs (Intel Xeon), summing to 5.5 min.", "r²SCAN+U search for the lowest filling of the orbitals, 2 runs (spin-polarised, light settings): 23 s (10 atoms, 25 k-points) and 33 s (20 atoms, 18 k-points) on 4 vCPUs (Intel Xeon).", "r²SCAN+U relaxation, 2 runs (spin-polarised): 22 s (10 atoms, 160 k-points, 8 steps) and 25 s (20 atoms, 48 k-points, 6 steps) on 16 vCPUs (Intel Xeon).", "r²SCAN+U single point with band energies, 3 runs (20 atoms, 192 k-points, spin-polarised): from 57 s (bands at 15 k-points) to 82 s (bands at 177 k-points) on 16 vCPUs (Intel Xeon), summing to 3.3 min.", "Together these used 2.8 vCPU-hours."]}}